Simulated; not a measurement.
{"what": "The least recoil energy that knocks Sr off a surface, as in sputtering and in the ion step of plasma atomic layer etching", "surface": "bare tetragonal SrTiO₃(001), TiO₂-ended", "kick": "It's given to the Sr atom, along the outward normal.", "series": "Other records change the material, its ending, the modifier, its coverage, the kicked atoms or the angle.", "method": "Born–Oppenheimer molecular dynamics in plane-wave PAW DFT, with r²SCAN in VASP, a cutoff of 400 eV and no dipole correction. It has Γ alone, Gaussian smearing of 0.08 eV, whose free energy it follows, and the PAW files O, Sr_sv and Ti_pv.", "search": "The kicked atoms are given one common velocity, and the rest start still, at 0 K. Velocity Verlet moves them on VASP's forces, with no thermostat and a time step that keeps each move under about 0.1 Å. As bonds stretch, the electrons are solved again from spin-polarised starts, and a lower state is taken. A trial near the threshold then goes back to about where that state became the lower. The energy that it still gains is added to the outward motion of the kicked atoms and their ligands. A trial ends once the leading atom has turned back, or has come clear, with whatever it carries, by 2.5 Å more than the covalent radii's sum and at least 4 Å, or by 0.8 Å less once it's over the whole slab and pulled by under 0.2 eV/Å. One that does neither in 1.6 ps or 700 steps, or that nears the slab's next image, counts as not leaving. One that is clear counts as leaving if it has energy to spare. That is its kinetic energy along the normal, less the binding that remains and the numerical drift of the total energy, of which a hot molecule, or one with atoms that weren't kicked, is charged only its rise's share. The binding comes from the slab and the fragment calculated apart, each neutral and as it stands. Kicks are tried until one that takes it off and one that doesn't lie within 6%. That assumes that a stronger kick never does less, which can fail where the atom runs into others or can take them with it. Where that seemed likely, a weaker kick was tried too.", "limits": "This is one site and one direction, and counts only the first flight. What leaves is taken to be neutral, and the electrons stay in their lowest state that was found. Their total spin is free to change, which a real flight may be too quick for, and would then cost more. There are no vibrations, which would spread the threshold, and no spin–orbit coupling, which would lower it for a heavy open-shell atom. It isn't the ion energy at which sputtering begins, since an ion passes on only part of its energy, and that has to be turned outwards.", "check_against_measurements": "Three thresholds in r²SCAN were checked against electron-beam damage. A threshold's largest part is the energy to free an atom, which was checked by 24 elements' cohesive energies, without zero-point or spin–orbit terms. In r²SCAN those are a mean of 0.36 eV (6%) off, and the differences between elements 0.51 eV (25%), of which 94% have the right sign. The three thresholds meet the marks that were set beforehand, and those differences miss theirs, of 20%. Neither check has a surface of this sort, so it's unchecked.", "slab": "Sr₁₆Ti₂₄O₆₄, over 121 Å². The slab was cut from the bulk crystal, with 5 planes, of which the lowest 2 are held. Its back is bare and relaxed. This slab is the plain cut of the crystal's low-temperature form, and leaves out any reconstruction of the real face. Its lattice is r²SCAN+rVV10's, from our DFT code. Its free atoms were relaxed in r²SCAN in VASP, to a largest force of 0.03 eV/Å.", "threshold_in_r²SCAN": {"eV": 21.2, "between_eV": [20.58, 21.69], "found": "where the spare energy vanishes, by interpolation", "the_Sr_leaves_just_above_it_as": "Sr", "ratio_to_the_frozen_removal_energy": 1.94}, "the_kicked_atoms": {"about": "In r²SCAN, before the kick. Bonds are judged by distance, up to 1.25 times the covalent radii's sum, but none is counted between a compound's cations, and only one for an H on a non-metal. Bader's charges scatter by about 0.1 e between like atoms.", "kicked_mass_Da": 87.6, "depth_of_the_Sr_under_the_highest_atom_Å": 1.85, "bonds_to_the_rest_Å": {"Sr–O": [2.6, 2.65, 2.68, 2.7, 2.72, 2.73, 2.75, 2.75, 2.79, 2.81, 2.91, 3.06]}, "in_the_way": "Going straight, a kicked Sr would pass 1.84 Å from O 101. They're 2.60 Å apart at rest, and their covalent radii sum to 2.61. So it probably has to squeeze past, and the threshold may not be a measure of its bonds alone.", "Bader_charges_e": {"the_kicked_Sr": 1.62, "mean_of_the_atoms_that_hold_it": {"O": -1.25}}, "the_slab's_gap_on_these_k_points_eV": 1.66}, "frozen_removal_energy": {"about": "The energy to take the kicked atoms far away with every atom frozen, theirs and the slab's, as single points on the r²SCAN structure. The slab and the free atoms are each neutral, and each the lowest that a few starting spins led to. The other methods start from r²SCAN's electronic states, and only rVV10 has long-range dispersion. Nothing relaxes, so it's more than a desorption energy.", "eV": {"r²SCAN": 10.95, "r²SCAN+rVV10": 11.31, "PBEsol": 10.16, "RPBE": 8.59, "HSE06": 11.51}, "the_methods": "agree that it costs energy", "spread_eV": 2.92, "spread_%_of_r²SCAN's": 26.7, "moments_in_r²SCAN_μB": {"free Sr": 0, "the slab that is left": 1.14}, "note": "A level of the slab's is partly filled, by the smearing or at only some k-points, so its moment isn't an isolated vacancy's."}, "trials_in_r²SCAN": [{"kick_eV": 15.62, "outcome": "the Sr turned back", "after_fs": 211, "steps_calculated": 97, "highest_rise_Å": 5.87, "gained_by_changes_of_spin_state_eV": 0.06, "drift_of_the_total_energy_%_of_the_kick": 1.8}, {"kick_eV": 19.52, "outcome": "the Sr turned back", "after_fs": 324, "steps_calculated": 147, "highest_rise_Å": 7.07, "gained_by_changes_of_spin_state_eV": 0.05, "drift_of_the_total_energy_%_of_the_kick": 1.5}, {"kick_eV": 20.58, "outcome": "Sr comes clear, but would fall back", "after_fs": 232, "steps_calculated": 108, "highest_rise_Å": 7.53, "kinetic_energy_along_the_normal_eV": 0.45, "binding_that_remains_eV": 0.99, "spare_eV": -0.82, "gained_by_changes_of_spin_state_eV": 0.03, "drift_of_the_total_energy_%_of_the_kick": 1.4}, {"kick_eV": 21.69, "outcome": "Sr leaves", "after_fs": 187, "steps_calculated": 99, "highest_rise_Å": 7.6, "kinetic_energy_along_the_normal_eV": 1.83, "binding_that_remains_eV": 1.05, "spare_eV": 0.6, "drift_of_the_total_energy_%_of_the_kick": 0.8}, {"kick_eV": 22.88, "outcome": "Sr leaves", "after_fs": 171, "steps_calculated": 96, "highest_rise_Å": 7.69, "kinetic_energy_along_the_normal_eV": 3.09, "binding_that_remains_eV": 1.14, "spare_eV": 1.7, "gained_by_changes_of_spin_state_eV": 0.07, "drift_of_the_total_energy_%_of_the_kick": 1.1}, {"kick_eV": 24.4, "outcome": "Sr leaves", "after_fs": 163, "steps_calculated": 99, "highest_rise_Å": 7.97, "kinetic_energy_along_the_normal_eV": 4.74, "binding_that_remains_eV": 0.98, "spare_eV": 3.43, "gained_by_changes_of_spin_state_eV": 0.04, "drift_of_the_total_energy_%_of_the_kick": 1.4}], "the_slowest_flight_that_left": {"about": "In r²SCAN, after the kick of 21.69 eV. The rise, the kinetic energy and the pull are along the normal, for the centre of mass of the kicked atoms with any ligands that hung on them, less any that have broken away. Their moment is that within the PAW spheres, which hold only part of it.", "columns": ["fs", "rise_Å", "kinetic_energy_eV", "the_cell's_potential_energy_eV", "pull_back_eV_per_Å", "moment_μB"], "rows": [[7.85, 0.54, 20.73, 0.93, 3.86, 0.0], [16.09, 1.08, 17.45, 3.57, 7.83, 0.0], [23.66, 1.52, 14.28, 4.85, 5.31, 0.0], [33.55, 2.06, 13.07, 4.9, -0.17, 0.0], [41.9, 2.51, 13.48, 5.77, -1.25, 0.0], [51.72, 3.05, 13.97, 6.06, -0.29, 0.0], [61.48, 3.59, 13.59, 5.68, 1.8, 0.0], [69.83, 4.04, 12.37, 5.71, 3.55, 0.0], [80.58, 4.57, 10.1, 7.13, 4.74, 0.0], [90.57, 5.02, 7.88, 8.65, 5.14, 0.0], [104.59, 5.55, 5.39, 11.49, 3.71, 0.04], [121.5, 6.08, 3.66, 14.61, 2.67, 0.05], [139.5, 6.55, 2.74, 15.95, 1.37, 0.09], [160.5, 7.03, 2.19, 15.49, 0.92, 0.1], [184.5, 7.54, 1.86, 14.79, 0.38, 0.08]], "hardest_pull_eV_per_Å": 7.91, "at_a_rise_of_Å": 1.16, "as_Sr_comes_clear": {"angle_from_the_normal_deg": 1, "kinetic_energy_of_its_sideways_motion_eV": 0.0, "kinetic_energy_of_the_slab_eV": 5.59, "largest_move_of_an_atom_of_the_slab_Å": 0.96}}, "least_energy_of_a_particle_that_could_give_the_kick": {"about": "By the kinematics of one elastic head-on collision, from the r²SCAN threshold. They hold only for one direct hit from behind the atom, as by an electron that has crossed a thin foil, and aren't thresholds for a plasma's ions.", "an_ion_eV": {"He": 127.0, "Ne": 34.9, "Ar": 24.7, "Kr": 21.2, "Xe": 22.1}, "an_electron_keV": 551.0}, "tests_of_the_method": {"The frozen removal energy in r²SCAN on a shifted 2×2 mesh": {"eV": 11.24, "difference_eV": 0.29, "difference_%": 2.7}}, "structure": {"about": "In Å, with atoms counted from 0.", "cell": [[11.005, 0.0, 0.0], [0.0, 11.005, 0.0], [0.0, 0.0, 21.8]], "symbols": ["Ti", "Ti", "Ti", "Ti", "Ti", "Ti", "Ti", "Ti", "O", "O", "O", "O", "O", "O", "O", "O", "O", "O", "O", "O", "O", "O", "O", "O", "Sr", "Sr", "Sr", "Sr", "Sr", "Sr", "Sr", "Sr", "O", "O", "O", "O", "O", "O", "O", "O", "Ti", "Ti", "Ti", "Ti", "Ti", "Ti", "Ti", "Ti", "O", "O", "O", "O", "O", "O", "O", "O", "O", "O", "O", "O", "O", "O", "O", "O", "Sr", "Sr", "Sr", "Sr", "Sr", "Sr", "Sr", "Sr", "O", "O", "O", "O", "O", "O", "O", "O", "Ti", "Ti", "Ti", "Ti", "Ti", "Ti", "Ti", "Ti", "O", "O", "O", "O", "O", "O", "O", "O", "O", "O", "O", "O", "O", "O", "O", "O"], "positions": [[2.747, 2.672, 2.094], [2.747, 8.174, 2.094], [8.249, 2.672, 2.094], [8.249, 8.174, 2.094], [10.997, 10.922, 2.092], [10.997, 5.42, 2.092], [5.495, 10.922, 2.092], [5.495, 5.42, 2.092], [1.368, 1.44, 2.019], [1.368, 6.943, 2.019], [6.871, 1.44, 2.019], [6.871, 6.943, 2.019], [4.133, 4.176, 2.0], [4.133, 9.679, 2.0], [9.636, 4.176, 2.0], [9.636, 9.679, 2.0], [4.113, 1.425, 2.011], [4.113, 6.928, 2.011], [9.615, 1.425, 2.011], [9.615, 6.928, 2.011], [1.376, 4.192, 2.007], [1.376, 9.694, 2.007], [6.878, 4.192, 2.007], [6.878, 9.694, 2.007], [-0.001, 2.709, 3.84], [-0.001, 8.211, 3.84], [5.502, 2.709, 3.84], [5.502, 8.211, 3.84], [2.739, 10.963, 3.839], [2.739, 5.46, 3.839], [8.241, 10.963, 3.839], [8.241, 5.46, 3.839], [2.755, 2.787, 3.94], [2.755, 8.29, 3.94], [8.258, 2.787, 3.94], [8.258, 8.29, 3.94], [10.994, 0.016, 3.94], [10.994, 5.518, 3.94], [5.492, 0.016, 3.94], [5.492, 5.518, 3.94], [10.974, 10.925, 5.912], [10.974, 5.423, 5.912], [5.471, 10.925, 5.912], [5.471, 5.423, 5.912], [2.747, 2.669, 5.911], [2.747, 8.171, 5.911], [8.249, 2.668, 5.911], [8.249, 8.171, 5.911], [3.976, 4.326, 5.926], [3.976, 9.828, 5.926], [9.478, 4.326, 5.926], [9.478, 9.828, 5.926], [1.509, 1.292, 5.9], [1.509, 6.794, 5.9], [7.011, 1.291, 5.9], [7.012, 6.794, 5.9], [1.245, 4.046, 5.918], [1.245, 9.548, 5.918], [6.748, 4.046, 5.918], [6.748, 9.548, 5.918], [4.279, 1.576, 5.908], [4.279, 7.078, 5.908], [9.781, 1.576, 5.908], [9.781, 7.078, 5.908], [2.708, 10.975, 7.99], [2.708, 5.473, 7.99], [8.21, 10.975, 7.99], [8.21, 5.473, 7.99], [10.976, 2.727, 7.993], [10.976, 8.229, 7.993], [5.474, 2.727, 7.993], [5.474, 8.229, 7.993], [0.01, 0.024, 7.881], [0.01, 5.526, 7.881], [5.513, 0.024, 7.881], [5.513, 5.526, 7.881], [2.76, 2.755, 7.881], [2.76, 8.257, 7.881], [8.262, 2.755, 7.881], [8.262, 8.257, 7.881], [2.669, 2.738, 9.742], [2.669, 8.24, 9.742], [8.171, 2.738, 9.742], [8.171, 8.24, 9.742], [10.92, 10.994, 9.742], [10.92, 5.492, 9.742], [5.417, 10.994, 9.741], [5.417, 5.492, 9.741], [1.43, 1.377, 9.838], [1.43, 6.879, 9.838], [6.932, 1.377, 9.838], [6.932, 6.879, 9.838], [4.198, 4.112, 9.826], [4.198, 9.615, 9.826], [9.7, 4.112, 9.826], [9.7, 9.614, 9.826], [4.18, 1.371, 9.842], [4.18, 6.874, 9.842], [9.682, 1.372, 9.842], [9.682, 6.874, 9.842], [1.446, 4.139, 9.833], [1.446, 9.641, 9.833], [6.949, 4.139, 9.833], [6.949, 9.641, 9.833]], "held_atoms": [0, 1, 2, 3, 4, 5, 6, 7, 8, 9, 10, 11, 12, 13, 14, 15, 16, 17, 18, 19, 20, 21, 22, 23, 24, 25, 26, 27, 28, 29, 30, 31, 32, 33, 34, 35, 36, 37, 38, 39], "kicked_atoms": [64], "direction_of_the_kick": [0, 0, 1], "moves_of_over_0.2_Å_by_the_end_of_the_trial_at_21.69_eV": {"Ti 40": [0.22, 0.02, 0.18], "Ti 44": [-0.04, -0.19, 0.24], "Ti 45": [-0.04, 0.24, 0.25], "O 48": [0.05, -0.14, 0.15], "O 49": [0.07, -0.15, -0.3], "O 50": [0.21, -0.12, 0.33], "O 51": [0.16, -0.06, 0.16], "O 52": [-0.16, 0.1, -0.17], "O 53": [-0.08, 0.15, 0.36], "O 54": [-0.16, 0.12, 0.31], "O 55": [-0.13, 0.21, 0.23], "O 56": [0.16, 0.09, 0.25], "O 57": [0.11, 0.04, -0.22], "O 58": [0.05, 0.13, 0.22], "O 59": [0.06, 0.11, 0.32], "O 61": [-0.16, -0.12, 0.14], "O 62": [-0.14, -0.14, 0.06], "O 63": [-0.1, -0.11, 0.22], "Sr 64": [0.13, 0.03, 7.6], "Sr 67": [-0.12, 0.02, -0.18], "Sr 70": [-0.14, -0.11, 0.18], "Sr 71": [-0.14, 0.13, 0.15], "O 72": [0.48, -0.04, 0.04], "O 76": [-0.15, -0.28, 0.22], "O 77": [-0.05, 0.29, 0.21], "Ti 80": [-0.08, -0.01, 0.32], "Ti 81": [0.01, 0.11, 0.29], "Ti 84": [0.44, -0.05, 0.26], "Ti 86": [0.23, -0.01, 0.03], "O 88": [0.32, 0.06, 0.91], "O 93": [0.03, 0.17, 0.29], "O 94": [-0.02, -0.06, 0.25], "O 95": [0.45, 0.03, 0.01], "O 96": [0.23, -0.04, 0.34], "O 97": [0.04, 0.17, 0.18], "O 98": [0.56, -0.02, 0.06], "O 99": [0.04, 0.09, 0.29], "O 101": [0.26, 0.05, 0.85], "O 102": [-0.14, -0.11, -0.1]}}, "run_times": ["r²SCAN relaxation in VASP (104 atoms): 710 s on 32 vCPUs (Intel Xeon).", "single point in VASP (r²SCAN), 8 runs (103 to 104 atoms): 90 to 1,651 s each on 32 vCPUs (AMD EPYC, Intel Xeon).", "single points of a free atom or molecule in VASP, in several spin states (r²SCAN) (1 atoms): 49 s on 16 vCPUs (AMD EPYC).", "a leg of a r²SCAN trajectory in VASP, 24 runs (104 atoms): 1,134 to 8,351 s each on 32 vCPUs (AMD EPYC, Intel Xeon).", "single points in VASP (r²SCAN, r²SCAN+rVV10, PBEsol, RPBE), 2 runs (103 to 104 atoms): 225 to 895 s each on 32 vCPUs (AMD EPYC).", "single points of a free atom or molecule in VASP, in several spin states (r²SCAN, r²SCAN+rVV10, PBEsol, RPBE) (1 atoms): 52 s on 16 vCPUs (AMD EPYC).", "r²SCAN single point in VASP, with Bader's charges by critic2 (104 atoms): 160 s on 32 vCPUs (AMD EPYC).", "single points in VASP (r²SCAN, HSE06), 2 runs (103 to 104 atoms): 710 to 2,155 s each on 32 vCPUs (AMD EPYC).", "single points of a free atom or molecule in VASP, in several spin states (r²SCAN, HSE06) (1 atoms): 60 s on 16 vCPUs (Intel Xeon)."]}